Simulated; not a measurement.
{"formula": "YAuSnSe3", "space_group": "Pnma", "property": "orbital make-up of the electronic states", "method": {"name": "r²SCAN+rVV10, with Löwdin's projections of the states", "program": "our DFT code", "known_error": "In our tests on 61 crystals, our DFT code and VASP agreed within 0.05 eV on a centre and 1 point on a share nine times in ten, but another choice of orbitals often changes a share by 10 to 60% of itself, and typically moves a centre by 0.1 eV, or by 0.3 for an early metal's d and 0.7 for a metal's p."}, "notes": ["Our DFT code projects the states on free atoms' orbitals, made orthogonal by Löwdin's method, and our own script averages over energy, so counts and shares are approximate.", "A shell's centre is the mean energy of the middle 80% of its filled states, over all its element's atoms, and its marks are the means around their 10% and 90% points. Its count includes its share of the bonds, so a formally empty shell has one too.", "Energies are from the valence-band top, and states are counted down to −12 eV, or −17 for Y 4d, Sn 5s, Sn 5p and Se 4p. A shell may have gaps between its marks, so its centre is a mean and needn't be a level. Weight in a distant band can pull a mark far out, and the centre too.", "The shares of the highest filled and the lowest empty state are means over any states that are degenerate with them. Those within 0.3 eV can differ, since a flatter band nearby can outweigh that state.", "The rest of the states lies in shells that aren't named, such as most elements' outer s, or in no orbital, as between the atoms. Most metals' empty p shells aren't projected on, so their neighbours' counts and shares take in part of that weight.", "The d shell of Y is wide enough to take in part of the neighbours' states, so its weight in the filled states can be too high.", "These states are calculated without spin–orbit coupling, which would split Au 5d, Se 4p and Sn 5p."], "caution": "The crystal's structure or ground state is in some doubt; see the notes after the results.", "values": {"filled_shells": {"Y 4d": {"electrons_per_atom": 1.8, "centre_eV": null, "lower_mark_eV": null, "upper_mark_eV": -1.3}, "Au 5d": {"electrons_per_atom": 9.5, "centre_eV": -4.28, "lower_mark_eV": -5.4, "upper_mark_eV": -2.5}, "Sn 5s": {"electrons_per_atom": 1.8, "centre_eV": -6.22, "lower_mark_eV": -9.1, "upper_mark_eV": -0.9}, "Sn 5p": {"electrons_per_atom": 1.9, "centre_eV": null, "lower_mark_eV": null, "upper_mark_eV": -1.5}, "Se 4p": {"electrons_per_atom": 4.6, "centre_eV": -2.89, "lower_mark_eV": -5.5, "upper_mark_eV": -1.2}}, "shares_within_0.3_eV_of_the_valence_band_top_percent": {"Se 4p": 51, "Sn 5s": 22, "Au 5d": 10, "Sn 5p": 4, "Y 4d": 4, "the rest": 9}, "shares_within_0.3_eV_of_the_conduction_band_bottom_percent": {"Sn 5p": 37, "Y 4d": 23, "Se 4p": 16, "Au 5d": 7, "Sn 5s": 1, "the rest": 16}, "shares_of_the_highest_filled_state_percent": {"Se 4p": 53, "Sn 5s": 21, "Au 5d": 11, "Sn 5p": 4, "Y 4d": 4, "the rest": 7}, "shares_of_the_lowest_empty_state_percent": {"Sn 5p": 37, "Y 4d": 22, "Se 4p": 15, "Au 5d": 9, "the rest": 16}}, "structure": {"cell": {"a": 10.211, "b": 4.11, "c": 15.021}, "sites": [["Y", "4c", 0.1735, 0.25, 0.0326], ["Au", "4c", 0.1961, 0.25, 0.3473], ["Sn", "4c", 0.502, 0.25, 0.7951], ["Se", "4c", 0.144, 0.25, 0.5049], ["Se", "4c", 0.3099, 0.25, 0.2049], ["Se", "4c", 0.4915, 0.25, 0.6107]], "relaxed_in": "r²SCAN+rVV10", "starting_structure": "a calculated one from the Open Quantum Materials Database"}, "ground_state": {"method": "r²SCAN+rVV10", "program": "our DFT code", "energy_above_hull_meV_per_atom": 43, "magnetic_order": "none"}, "notes_on_the_results": {"notes": ["Part of Y 4d lies far down, among the s bands, which pull its lower mark down to −11.6 eV, and can pull its centre too, which comes out at −3.57 eV, so neither is given as a value.", "Part of Sn 5p lies far down, among the s bands, which pull its lower mark down to −11.0 eV, and can pull its centre too, which comes out at −4.21 eV, so neither is given as a value.", "The remaining notes are on the crystal's structure and ground state.", "The crystal's relaxation moved far from the starting structure.", "In r²SCAN+rVV10, a gap as narrow as this crystal's is often half the real one, or less."]}, "run_times": {"this_property": ["Our DFT code, r²SCAN+rVV10 single point with density of states (24 atoms, 63 k-points, 336-point k-mesh for the density of states): 1.7 min on 16 vCPUs (AMD EPYC)."]}}